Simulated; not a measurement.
{"subject": "A step of wet etching: the Si–Br bond of Si(SiH₃)₃–Br, attacked in water by water, helped by HF, with 3 further water molecules", "context": "The cluster is a free molecule that stands for one site of silicon after a halogen's etch, with no lattice to hold it. The etchant is met in dilute HF. Clusters and etchants are crossed systematically, so this needn't be a workable etch, and one step's rate isn't a film's etch rate.", "cluster_smiles": "[SiH3][Si:1]([SiH3])([SiH3])[Br:2]", "etchant_smiles": "[OH2:3].F", "numbered_atoms": "1 is the centre, 2 leaves it, and 3 or an atom like it attacks. Protons on N, O, S and halogens are free to move, so the names are of the starting forms.", "total_charge": 0, "method": {"search": "A learned potential (OrbMol-v2), with a correction for the solvent that we fitted to DFT, searched at random for the complexes, intermediates and saddles, with protons passing directly or by way of the other molecules. It kept only paths on which the named etchant breaks the named bond, though a water may bind the centre too, and which leave the cluster's other bonds whole. So an attack by another of the molecules, on another bond or on a capping group may be faster. Most of that search ran on a quicker network that we taught to copy the potential, which then refined the lowest. All structures are closed shells, so no path by way of radicals, or of the solid's own electrons and holes, was searched.", "structures_and_vibrations": "B3LYP-D4 in PySCF, in a C-PCM continuum of water with SMD's radii (but at least 2 Å for metals), then converged the lowest candidates, followed each saddle downhill to both its ends by relaxations in short steps, and gave the vibrations, by differences of its forces. Its basis is def2-SVP on H to F, and def2-TZVP on heavier atoms without the main groups' f functions, with diffuse functions on N, chalcogens and halogens. Every structure, vibration and energy here is from DFT or beyond. ", "energies": "Final energies are single points by PySCF, in the def2-TZVPD basis with density fitting, in SMD's continuum of water at 25 °C, with SMD18's radii for Br and I and at least 2 Å for each metal. Elements past Kr have def2's scalar-relativistic core potentials, and there is no other relativity, no spin–orbit coupling and no counterpoise correction. The second continuum is C-PCM, with 1.2 times the van der Waals radii (1.32 Å for H, and at least 2.4 Å for metals) and no surface tensions. The values in a vacuum are on the same structures. There most ions with two or more negative charges don't bind their last electrons, which only the basis holds in. CCSD(T) is a composite estimate of its basis limit in a vacuum, with ωB97M-V's solvation energy added: Hartree–Fock in quadruple zeta, MP2's correlation extrapolated from triple and quadruple zeta (both by PySCF), and Psi4's DLPNO-CCSD(T) less its local MP2 in triple zeta, with its normal cut-offs, but for a tight one on pairs and looser ones on triples. The bases are jun-cc-pV(n+d)Z for H, B to F and Al to Cl, cc-pwCVnZ for the d block, and aug-cc-pwCVnZ less its highest diffuse shell for the heavier p block, with core potentials from Cu on. The d block's outer cores and the heavier p block's d shells are correlated, and other cores are frozen. On 14 small reactions of ours, the local approximation was 0.014 eV (0.6% of their mean size) from canonical CCSD(T) on average, and at most 0.04 eV (3%), and bound every complex a little too weakly.", "charges_and_bond_orders": "Charges, Wiberg's bond orders (both in intrinsic atomic orbitals) and frontier levels are ωB97M-V's in SMD. Atoms are numbered by their lines in that point's own structure, and angles are in degrees.", "free_energies": "A free energy adds to each method's energy the zero-point and thermal terms of a rigid rotor and harmonic oscillator, with Grimme's free-rotor entropy for soft modes, at 1 mol/L. Each state is the lowest arrangement that was found for it, with no symmetry number or entropy of conformers, so values are for one bond. Changes of conformer and of hydrogen bonds, the moves of protons away from an intermediate's centre or within the reactants' and products' complexes, and a metal's uptake of water are all taken to be fast.", "barriers_and_rates": "The barrier is the largest rise in free energy along the path, from the separate reactants, their complex, or any intermediate that is reached before that rise's top. B3LYP-D4, with estimated thermal terms, judges which minima off the path are so reached. But where such a minimum seemed deep enough to raise the barrier, and its way in lay within about 30 kJ/mol of that top, ωB97M-V at 25 °C settles it for all methods. Every method's barrier is along the path that is lowest by ωB97M-V, which needn't be its own lowest. Rates are Eyring's, with no tunnelling or recrossing. The continuum is that of pure water at 25 °C at every temperature, which is a rough stand-in for a hot or concentrated bath, and its own entropy is counted in the energy. Bringing molecules together costs a gas's entropy here, so a barrier from the separate reactants probably grows too fast with temperature, by roughly 15 kJ/mol in 100 K, and these rates give no reliable activation energy. One sort of minimum off the path doesn't count towards the barrier: one with another of the molecules on its centre, if breaking the named bond from there was found to be clearly easier than returning to the path."}, "known_errors": "These calculations missed their check against measurements, in every method. On 31 measured rates of molecules in water, ωB97M-V's barriers are 13 kJ/mol (17%) off on average, which is over a hundredfold in rate. It orders 49 of 53 clearly different pairs of molecules' rates rightly, but its differences are about as far off as the measured ones are large. Against 19 etch rates of Si, Ge and their compounds, each taken as one site's barrier, it's 27 kJ/mol (30%) off, and orders only 16 of 21 clear pairs rightly, so it doesn't predict selectivities. Its 22 activation energies are 30 kJ/mol (51%) too low on average. No molecule tested an oxidation, fluoride's attack on Si, or any bond of Si or Ge but Si–O, and nothing tested HfO₂, ZrO₂, a low-k film or any III–V compound but AlN. Water's own path also runs in such a bath, so a barrier above water's doesn't mean that this etchant slows the step. In our own tests, three new searches in place of the one, with an earlier and less thorough way of following them up, moved 102 barriers by 4 kJ/mol (6%) on average, 13 of them by over 10, and by at most 26. Converging and vibrating the structures again in a triple-zeta basis on every atom moved 21 smaller cases' barriers by 1.2 kJ/mol (1.4%) on average, and by at most 4. The forces leave out the grid's response. Adding it, on a finer grid, moved 34 structures' free energies by 0.3 kJ/mol on average (0.4% of a typical barrier), and by at most 3.", "separate_reactants": {"about": "The zero of every level is the cluster alone at 1 mol/L, and the etchant together with its waters at 1 mol/L, each in the continuum.", "cluster": {"centre": "Si2", "centre's_charge": 0.14, "centre's_neighbours": [{"atoms": "Si2–Br5", "group": "Br, which leaves", "length_ang": 2.303, "bond_order": 0.86, "charge": -0.32, "hydrogen_bonds_accepted": 0}, {"atoms": "Si2–Si1", "group": "SiH₃", "length_ang": 2.346, "bond_order": 0.97, "charge": 0.42, "angle_from_the_leaving_atom": 106}, {"atoms": "Si2–Si3", "group": "SiH₃", "length_ang": 2.346, "bond_order": 0.97, "charge": 0.42, "angle_from_the_leaving_atom": 106}, {"atoms": "Si2–Si4", "group": "SiH₃", "length_ang": 2.346, "bond_order": 0.97, "charge": 0.42, "angle_from_the_leaving_atom": 106}], "highest_filled_eV": -9.547, "lowest_empty_eV": 0.407}, "etchant_with_its_waters": {"molecules": "HF + 4 H₂O", "highest_filled_eV": -11.544, "imaginary_modes_counted_as_real_per_cm": ["13i"]}}, "mechanism": "associative: the centre takes a new group, and the bond breaks afterwards", "lowest_path_found": [{"point": "the reactants' complex", "molecules": "Si₄H₉Br + HF + 4 H₂O", "free_energy_at_25_C_kJ_per_mol": {"ωB97M-V": 28.2, "PBE0-D3(BJ)": 33.6, "r²SCAN-D4": 31.3, "LC-ωPBE-D3(BJ)": 30.9, "CCSD(T)": 36.0, "ωB97M-V in C-PCM": 30.6}, "energy_without_thermal_terms_by_ωB97M-V_kJ_per_mol": -30.7, "centre": "Si2", "centre's_charge": 0.16, "centre's_neighbours": [{"atoms": "Si2–Br5", "group": "Br, which leaves", "length_ang": 2.357, "bond_order": 0.77, "charge": -0.38, "hydrogen_bonds_accepted": 0}, {"atoms": "Si2–Si1", "group": "SiH₃", "length_ang": 2.346, "bond_order": 0.98, "charge": 0.43, "angle_from_the_leaving_atom": 99}, {"atoms": "Si2–Si3", "group": "SiH₃", "length_ang": 2.346, "bond_order": 0.98, "charge": 0.42, "angle_from_the_leaving_atom": 99}, {"atoms": "Si2–Si4", "group": "SiH₃", "length_ang": 2.347, "bond_order": 0.97, "charge": 0.43, "angle_from_the_leaving_atom": 105}]}, {"point": "held point 1", "what": "No clearly lower saddle was found for this part, in which Si2–O10 forms. So B3LYP-D4 held that bond at a series of lengths, and relaxed each structure from its neighbour, starting from an arrangement that the learned potential had searched for. This is that scan's highest point.", "scan's_lengths_ang": [2.05, 2.21, 2.37, 2.53], "scan's_B3LYP-D4_energies_above_a_minimum_with_the_bond_whole_kJ_per_mol": [11.3, 11.4, 11.2, 10.8], "free_energy_at_25_C_kJ_per_mol": {"ωB97M-V": 34.0, "PBE0-D3(BJ)": 39.3, "r²SCAN-D4": 37.8, "LC-ωPBE-D3(BJ)": 37.9, "CCSD(T)": 46.1, "ωB97M-V in C-PCM": 38.2}, "energy_without_thermal_terms_by_ωB97M-V_kJ_per_mol": -30.3, "centre": "Si2", "centre's_charge": 0.21, "centre's_neighbours": [{"atoms": "Si2–Br5", "group": "Br, which leaves", "length_ang": 2.522, "bond_order": 0.55, "charge": -0.51, "hydrogen_bonds_accepted": 0}, {"atoms": "Si2–Si1", "group": "SiH₃", "length_ang": 2.342, "bond_order": 0.98, "charge": 0.43, "angle_from_the_leaving_atom": 90}, {"atoms": "Si2–Si3", "group": "SiH₃", "length_ang": 2.341, "bond_order": 0.98, "charge": 0.43, "angle_from_the_leaving_atom": 91}, {"atoms": "Si2–Si4", "group": "SiH₃", "length_ang": 2.341, "bond_order": 0.98, "charge": 0.43, "angle_from_the_leaving_atom": 91}, {"atoms": "Si2–O10", "group": "OH₂", "length_ang": 2.21, "bond_order": 0.24, "charge": -0.71, "hydrogen_bonds_accepted": 1, "angle_from_the_leaving_atom": 178}]}, {"point": "intermediate 1", "what": "an adduct", "molecules": "Si₄H₁₁OBr + HF + 3 H₂O", "free_energy_at_25_C_kJ_per_mol": {"ωB97M-V": 24.5, "PBE0-D3(BJ)": 30.4, "r²SCAN-D4": 29.8, "LC-ωPBE-D3(BJ)": 28.8, "CCSD(T)": 37.2, "ωB97M-V in C-PCM": 27.3}, "energy_without_thermal_terms_by_ωB97M-V_kJ_per_mol": -43.4, "centre": "Si2", "centre's_charge": 0.32, "centre's_neighbours": [{"atoms": "Si2–Br5", "group": "Br, which leaves", "length_ang": 2.831, "bond_order": 0.29, "charge": -0.67, "hydrogen_bonds_accepted": 0}, {"atoms": "Si2–Si1", "group": "SiH₃", "length_ang": 2.34, "bond_order": 0.98, "charge": 0.42, "angle_from_the_leaving_atom": 82}, {"atoms": "Si2–Si3", "group": "SiH₃", "length_ang": 2.34, "bond_order": 0.98, "charge": 0.42, "angle_from_the_leaving_atom": 82}, {"atoms": "Si2–Si4", "group": "SiH₃", "length_ang": 2.34, "bond_order": 0.98, "charge": 0.41, "angle_from_the_leaving_atom": 82}, {"atoms": "Si2–O10", "group": "OH₂", "length_ang": 1.872, "bond_order": 0.45, "charge": -0.72, "hydrogen_bonds_accepted": 0, "angle_from_the_leaving_atom": 179}]}, {"point": "saddle 1", "what": "Between the two ends of its descents, Si2–Br5 breaks, H20 moves from O6 to O9 and H22 moves from F7 to O10.", "unstable_mode_per_cm": "470i", "that_mode_mostly_changes": ["O6–H20", "O9–H20"], "free_energy_at_25_C_kJ_per_mol": {"ωB97M-V": 22.4, "PBE0-D3(BJ)": 26.3, "r²SCAN-D4": 21.5, "LC-ωPBE-D3(BJ)": 23.8, "CCSD(T)": 42.2, "ωB97M-V in C-PCM": 29.9}, "energy_without_thermal_terms_by_ωB97M-V_kJ_per_mol": -35.9, "note": "By ωB97M-V, with the thermal terms, it lies under a neighbouring minimum, and so is no barrier from that side.", "centre": "Si2", "centre's_charge": 0.37, "centre's_neighbours": [{"atoms": "Si2–Br5", "group": "Br, which leaves", "length_ang": 3.01, "bond_order": 0.19, "charge": -0.68, "hydrogen_bonds_accepted": 1}, {"atoms": "Si2–Si1", "group": "SiH₃", "length_ang": 2.345, "bond_order": 0.98, "charge": 0.41, "angle_from_the_leaving_atom": 80}, {"atoms": "Si2–Si3", "group": "SiH₃", "length_ang": 2.346, "bond_order": 0.97, "charge": 0.4, "angle_from_the_leaving_atom": 79}, {"atoms": "Si2–Si4", "group": "SiH₃", "length_ang": 2.344, "bond_order": 0.98, "charge": 0.41, "angle_from_the_leaving_atom": 78}, {"atoms": "Si2–O6", "group": "OH", "length_ang": 1.801, "bond_order": 0.53, "charge": -0.77, "hydrogen_bonds_accepted": 1, "angle_from_the_leaving_atom": 177}], "other_changing_bonds": [{"atoms": "O6–H20", "length_ang": 1.224, "bond_order": 0.4}, {"atoms": "F7–H22", "length_ang": 1.069, "bond_order": 0.48}, {"atoms": "O9–H20", "length_ang": 1.191, "bond_order": 0.43}, {"atoms": "O10–H22", "length_ang": 1.301, "bond_order": 0.34}]}, {"point": "the products' complex", "molecules": "Si₄H₁₀O + Br⁻ + HF + H₃O⁺ + 2 H₂O", "free_energy_at_25_C_kJ_per_mol": {"ωB97M-V": 15.2, "PBE0-D3(BJ)": 12.0, "r²SCAN-D4": 5.1, "LC-ωPBE-D3(BJ)": 17.6, "CCSD(T)": 25.2, "ωB97M-V in C-PCM": 19.3}, "energy_without_thermal_terms_by_ωB97M-V_kJ_per_mol": -46.2, "centre": "Si2", "centre's_charge": 0.48, "centre's_neighbours": [{"atoms": "Si2–Br5", "group": "Br, which leaves", "length_ang": 4.247, "bond_order": 0, "charge": -0.73, "hydrogen_bonds_accepted": 3}, {"atoms": "Si2–Si1", "group": "SiH₃", "length_ang": 2.352, "bond_order": 0.96, "charge": 0.38}, {"atoms": "Si2–Si3", "group": "SiH₃", "length_ang": 2.353, "bond_order": 0.97, "charge": 0.37}, {"atoms": "Si2–Si4", "group": "SiH₃", "length_ang": 2.355, "bond_order": 0.96, "charge": 0.37}, {"atoms": "Si2–O9", "group": "OH", "length_ang": 1.693, "bond_order": 0.7, "charge": -0.85, "hydrogen_bonds_accepted": 1}]}], "barrier": {"at_25_C_kJ_per_mol": {"ωB97M-V": 34.0, "PBE0-D3(BJ)": 39.3, "r²SCAN-D4": 37.8, "LC-ωPBE-D3(BJ)": 37.9, "CCSD(T)": 46.1, "ωB97M-V in C-PCM": 38.2}, "range_over_the_methods_kJ_per_mol": 12.1, "that_range_as_percent_of_ωB97M-V's_barrier": 36, "by_ωB97M-V_it_runs": "from the separate reactants to held point 1", "its_parts_by_ωB97M-V_kJ_per_mol": {"energy_in_a_vacuum": -4.6, "the_continuum": -25.7, "zero_point_energy": 9.2, "thermal_enthalpy": -0.4, "minus_T_times_entropy": 55.4}, "the_same_rise_by_the_structures'_B3LYP-D4_kJ_per_mol": 43.4}, "rates": [{"celsius": 25, "barrier_by_ωB97M-V_kJ_per_mol": 34.0, "log10_of_the_rate_per_second_with_1_mol_per_L_of_etchant": {"ωB97M-V": 6.8, "PBE0-D3(BJ)": 5.9, "r²SCAN-D4": 6.2, "LC-ωPBE-D3(BJ)": 6.2, "CCSD(T)": 4.7, "ωB97M-V in C-PCM": 6.1}, "log10_of_the_dilute_rate_constant_from_the_separate_reactants_by_ωB97M-V_L_per_mol_s": 6.8}, {"celsius": 80, "barrier_by_ωB97M-V_kJ_per_mol": 44.6, "log10_of_the_rate_per_second_with_1_mol_per_L_of_etchant": {"ωB97M-V": 6.3, "PBE0-D3(BJ)": 5.5, "r²SCAN-D4": 5.7, "LC-ωPBE-D3(BJ)": 5.7, "CCSD(T)": 4.5, "ωB97M-V in C-PCM": 5.7}}], "other_minima": [{"point": "intermediate 2", "what": "an adduct", "molecules": "Si₄H₉BrF⁻ + H₃O⁺ + 3 H₂O", "free_energy_at_25_C_kJ_per_mol": {"ωB97M-V": -10.5, "PBE0-D3(BJ)": -1.0, "r²SCAN-D4": -2.5, "LC-ωPBE-D3(BJ)": -2.2, "CCSD(T)": 4.7, "ωB97M-V in C-PCM": -0.4}, "energy_without_thermal_terms_by_ωB97M-V_kJ_per_mol": -73.4, "centre": "Si2", "centre's_charge": 0.45, "centre's_neighbours": [{"atoms": "Si2–Br5", "group": "Br, which leaves", "length_ang": 2.925, "bond_order": 0.24, "charge": -0.7, "hydrogen_bonds_accepted": 0}, {"atoms": "Si2–Si1", "group": "SiH₃", "length_ang": 2.342, "bond_order": 0.97, "charge": 0.39, "angle_from_the_leaving_atom": 79}, {"atoms": "Si2–Si3", "group": "SiH₃", "length_ang": 2.341, "bond_order": 0.97, "charge": 0.4, "angle_from_the_leaving_atom": 79}, {"atoms": "Si2–Si4", "group": "SiH₃", "length_ang": 2.342, "bond_order": 0.97, "charge": 0.4, "angle_from_the_leaving_atom": 79}, {"atoms": "Si2–F7", "group": "F", "length_ang": 1.722, "bond_order": 0.47, "charge": -0.61, "hydrogen_bonds_accepted": 1, "angle_from_the_leaving_atom": 180}], "imaginary_modes_counted_as_real_per_cm": ["22i"]}], "ways_into_side_wells": [{"from": "the reactants' complex", "to": "intermediate 2", "point": "saddle 2", "what": "Between the two ends of its descents, Si2–F7 forms, H20 moves from O8 to O10 and H23 moves from F7 to O8.", "unstable_mode_per_cm": "58i", "that_mode_mostly_changes": ["Si2–F7", "F7–H23", "O8–H23"], "free_energy_at_25_C_kJ_per_mol": {"ωB97M-V": 30.8, "PBE0-D3(BJ)": 35.3, "r²SCAN-D4": 29.1, "LC-ωPBE-D3(BJ)": 33.5, "CCSD(T)": 42.4, "ωB97M-V in C-PCM": 40.1}, "energy_without_thermal_terms_by_ωB97M-V_kJ_per_mol": -25.3, "centre": "Si2", "centre's_charge": 0.17, "centre's_neighbours": [{"atoms": "Si2–Br5", "group": "Br, which leaves", "length_ang": 2.364, "bond_order": 0.76, "charge": -0.4, "hydrogen_bonds_accepted": 0}, {"atoms": "Si2–Si1", "group": "SiH₃", "length_ang": 2.346, "bond_order": 0.98, "charge": 0.43, "angle_from_the_leaving_atom": 100}, {"atoms": "Si2–Si3", "group": "SiH₃", "length_ang": 2.344, "bond_order": 0.98, "charge": 0.43, "angle_from_the_leaving_atom": 99}, {"atoms": "Si2–Si4", "group": "SiH₃", "length_ang": 2.346, "bond_order": 0.97, "charge": 0.44, "angle_from_the_leaving_atom": 103}, {"atoms": "Si2–F7", "group": "F", "length_ang": 2.6, "bond_order": 0.07, "charge": -0.59, "hydrogen_bonds_accepted": 2, "angle_from_the_leaving_atom": 176}], "other_changing_bonds": [{"atoms": "F7–H23", "length_ang": 1.191, "bond_order": 0.36}, {"atoms": "O8–H20", "length_ang": 1.028, "bond_order": 0.65}, {"atoms": "O8–H23", "length_ang": 1.158, "bond_order": 0.47}, {"atoms": "O10–H20", "length_ang": 1.537, "bond_order": 0.19}], "other_imaginary_modes_counted_as_real_per_cm": ["13i"]}], "net_reaction": {"about": "That bond's reaction with the neutral reagent, between separate molecules in the continuum with no explicit water, each at 1 mol/L but for water, which is pure. Against eight measured equilibria, ωB97M-V's net reactions are 28 kJ/mol (109%) too favourable for the four in which HF replaces a borate's OH, and 6 (47%) off on average for the rest.", "smiles": "O + [SiH3][Si]([SiH3])([SiH3])Br >> Br + O[Si]([SiH3])([SiH3])[SiH3]", "free_energy_at_25_C_kJ_per_mol": {"ωB97M-V": 26.5, "PBE0-D3(BJ)": 33.8, "r²SCAN-D4": 24.9, "LC-ωPBE-D3(BJ)": 29.1, "CCSD(T)": 30.1, "ωB97M-V in C-PCM": 20.0}, "energy_without_thermal_terms_by_ωB97M-V_kJ_per_mol": 43.5}, "other_saddles_or_held_points": {"about": "These are the structures' own B3LYP-D4 energies, with no thermal terms, above the reactants' complex. None is on the paths above.", "list": [{"between": ["the reactants' complex", "an adduct"], "is_a_saddle": true, "energy_kJ_per_mol": 13.7, "changing_bonds_ang": ["Si–Br 2.74", "Si–O 1.94", "F–H 1.38", "F–H 1.29", "O–H 1.05", "O–H 1.10", "O–H 1.04", "O–H 1.49"]}, {"between": ["intermediate 2", "a side reaction's product"], "is_a_saddle": false, "energy_kJ_per_mol": 17.3, "changing_bonds_ang": ["Si–Br 4.71"]}, {"between": ["the reactants' complex", "the products' complex"], "is_a_saddle": true, "energy_kJ_per_mol": 17.4, "changing_bonds_ang": ["Si–Br 2.62", "Si–O 2.07", "O–H 1.10", "O–H 1.35"]}, {"between": ["the products' complex", "an adduct"], "is_a_saddle": false, "energy_kJ_per_mol": 53.9, "changing_bonds_ang": ["Si–Br 4.71"]}]}, "starts_in_the_search": 11338, "doubts": ["Some of these results are doubtful; see the notes after them."], "series": ["Si–Br, with H or SiH₃ on the centre, in which what changes is the number of SiH₃ groups on the centre", "Si(SiH₃)₃–Br with each etchant"], "structures_ang": {"the separate cluster": ["Si 1.921 -0.595 1.038", "Si -0.146 0.277 0.353", "Si -1.798 -1.371 0.111", "Si 0.032 1.670 -1.526", "Br -0.856 1.632 2.076", "H 1.742 -1.371 2.292", "H 2.877 0.517 1.278", "H 2.455 -1.486 -0.024", "H -1.923 -2.139 1.376", "H -3.098 -0.729 -0.208", "H -1.415 -2.291 -0.992", "H 0.496 0.867 -2.688", "H -1.294 2.265 -1.833", "H 1.008 2.754 -1.251"], "the reactants' complex": ["Si 0.116 3.024 1.088", "Si -0.229 1.924 -0.954", "Si -1.813 0.195 -1.029", "Si 1.673 1.600 -2.289", "Br -1.465 3.595 -2.066", "O -1.612 -2.838 1.899", "F -0.183 -4.030 0.378", "O -0.608 -0.421 2.312", "O 1.557 -2.374 -0.936", "O 1.241 -0.025 0.357", "H -1.184 3.157 1.796", "H 0.632 4.386 0.790", "H 1.085 2.330 1.971", "H -2.964 0.547 -0.157", "H -1.267 -1.118 -0.615", "H -2.297 0.091 -2.431", "H 1.709 0.203 -2.792", "H 2.906 1.864 -1.504", "H 1.650 2.521 -3.456", "H -2.489 -2.702 1.507", "H -1.244 -1.919 2.071", "H -0.805 -3.512 1.020", "H -0.206 -0.306 3.186", "H 0.127 -0.285 1.662", "H 1.254 -2.274 -1.851", "H 0.918 -2.993 -0.520", "H 1.386 -0.883 -0.125", "H 2.112 0.243 0.686"], "held point 1": ["Si 0.047 -1.795 1.021", "Si 1.383 -0.938 -0.701", "Si 3.180 0.472 -0.193", "Si 0.881 -1.456 -2.929", "Br 2.887 -2.956 -0.539", "O -2.412 0.265 -1.274", "F -3.792 0.809 1.005", "O -2.336 1.448 2.803", "O 0.085 1.934 1.818", "O 0.078 0.844 -0.763", "H 0.878 -1.940 2.243", "H -0.453 -3.134 0.618", "H -1.119 -0.933 1.340", "H 3.660 0.167 1.179", "H 4.285 0.226 -1.154", "H 2.808 1.911 -0.258", "H -0.036 -0.463 -3.550", "H 0.237 -2.794 -2.983", "H 2.138 -1.498 -3.719", "H -2.499 -0.682 -1.466", "H -2.942 0.415 -0.459", "H -1.417 1.637 2.450", "H 0.345 1.524 -1.405", "H -2.233 0.716 3.432", "H 0.086 1.641 0.880", "H 0.313 2.876 1.792", "H -3.161 1.069 1.782", "H -0.893 0.634 -0.970"], "intermediate 1": ["Si -2.880 -1.170 -0.799", "Si -0.825 -0.181 -1.324", "Si -0.834 1.608 -2.832", "Si 1.098 -1.509 -1.202", "Br -1.193 -1.660 -3.710", "O -0.618 -0.618 2.457", "F 3.171 1.105 1.982", "O 1.404 2.380 0.367", "O 2.041 -0.714 3.089", "O -0.621 0.818 0.245", "H -2.769 -2.650 -0.787", "H -3.333 -0.740 0.556", "H -3.923 -0.761 -1.772", "H 0.270 1.479 -3.815", "H -0.646 2.899 -2.106", "H -2.131 1.681 -3.550", "H 0.751 -2.951 -1.135", "H 1.987 -1.274 -2.368", "H 1.873 -1.175 0.028", "H -1.181 -0.253 3.160", "H -0.972 -1.507 2.284", "H 2.094 1.943 0.915", "H 0.189 1.451 0.294", "H 1.807 2.503 -0.508", "H 1.068 -0.690 2.905", "H 2.132 -0.654 4.053", "H 2.689 0.339 2.463", "H -0.649 0.301 1.108"], "saddle 1": ["Si -1.209 -2.866 -1.935", "Si -0.718 -0.916 -0.727", "Si -0.855 -1.187 1.599", "Si 0.936 0.415 -1.721", "Br 1.762 -2.530 -0.178", "O -2.141 0.128 -1.084", "F -0.535 2.331 1.790", "O 2.991 -0.171 1.840", "O -2.128 2.389 -0.240", "O 1.830 2.214 1.709", "H -1.246 -4.061 -1.056", "H -0.227 -3.088 -3.026", "H -2.556 -2.729 -2.565", "H -0.989 -2.627 1.939", "H -2.090 -0.504 2.086", "H 0.296 -0.622 2.338", "H 2.012 0.825 -0.792", "H 0.302 1.659 -2.251", "H 1.530 -0.304 -2.876", "H -2.151 1.280 -0.671", "H -3.027 -0.256 -0.967", "H 0.530 2.250 1.732", "H 2.638 -0.861 1.232", "H 3.928 -0.089 1.605", "H -1.778 2.989 -0.922", "H -1.484 2.415 0.528", "H 2.148 2.625 0.888", "H 2.229 1.292 1.725"], "the products' complex": ["Si 2.524 0.903 2.669", "Si 1.224 -0.194 1.044", "Si 2.619 -1.506 -0.323", "Si -0.356 -1.570 2.119", "Br 0.604 0.767 -3.046", "O -1.913 2.770 -2.161", "F -3.045 -0.689 -0.447", "O -1.337 -1.600 -1.859", "O 0.415 0.991 0.145", "O -2.068 1.643 0.112", "H 1.666 1.739 3.551", "H 3.538 1.782 2.028", "H 3.224 -0.107 3.506", "H 1.847 -2.313 -1.300", "H 3.350 -2.434 0.583", "H 3.613 -0.674 -1.049", "H -1.417 -0.741 2.750", "H -0.994 -2.526 1.179", "H 0.339 -2.344 3.183", "H -2.692 2.648 -2.727", "H -1.198 2.235 -2.580", "H -2.525 0.765 -0.043", "H -0.772 -0.892 -2.261", "H -1.715 -2.091 -2.607", "H 0.552 0.981 -0.839", "H -2.315 -1.088 -1.074", "H -2.086 2.138 -0.802", "H -1.082 1.406 0.248"], "intermediate 2": ["Si -0.390 -2.252 -1.294", "Si -0.957 -1.292 0.766", "Si -1.577 0.965 0.783", "Si -2.116 -2.678 2.258", "Br -3.575 -1.406 -0.533", "O 2.245 1.817 -1.088", "F 0.587 -1.213 1.526", "O 0.294 1.460 -2.739", "O 2.821 -0.258 0.281", "O 1.551 3.717 0.514", "H -0.718 -1.369 -2.442", "H -1.056 -3.565 -1.486", "H 1.084 -2.498 -1.343", "H -2.816 1.196 1.568", "H -0.499 1.779 1.425", "H -1.767 1.513 -0.585", "H -2.574 -3.931 1.605", "H -3.285 -1.987 2.861", "H -1.214 -3.074 3.381", "H 1.977 2.559 -0.439", "H 2.283 4.031 1.069", "H 1.464 1.645 -1.723", "H 0.303 0.576 -3.142", "H -0.561 1.511 -2.279", "H 2.041 -0.617 0.755", "H 2.446 0.963 -0.547", "H 3.126 -0.981 -0.290", "H 0.883 3.388 1.139"], "saddle 2": ["Si 1.568 -2.502 -1.577", "Si 2.168 -0.763 -0.121", "Si 3.027 1.182 -1.107", "Si 0.830 -0.466 1.783", "Br 4.172 -1.649 0.766", "O -2.198 -1.536 -0.634", "F -0.131 0.122 -0.953", "O -0.827 2.331 -0.563", "O -3.350 -0.331 1.530", "O -2.573 2.240 1.313", "H 0.958 -3.604 -0.787", "H 0.611 -2.074 -2.627", "H 2.796 -3.022 -2.233", "H 3.643 2.021 -0.045", "H 4.089 0.801 -2.077", "H 1.995 1.982 -1.812", "H 0.361 0.939 1.881", "H 1.612 -0.780 3.008", "H -0.343 -1.372 1.737", "H -1.528 2.320 0.190", "H -1.437 -0.935 -0.818", "H -2.745 -1.506 -1.433", "H -0.468 1.247 -0.753", "H -0.074 2.857 -0.245", "H -2.955 -0.805 0.753", "H -2.951 -0.749 2.308", "H -3.369 2.753 1.104", "H -2.881 1.296 1.413"]}, "notes_on_the_results": {"doubts": ["A side branch leads to intermediate 2, with another of the molecules bound to the centre. By our calculation of a like case, in which that molecule is the etchant, breaking the named bond from there, or one like it, is easier than returning to the path. That rival reaction may well be the main one, and the barrier leaves its branch out.", "The highest point of the climb is held point 1, and no saddle, so the barrier is only a rough one."]}, "run_times": ["search by a learned potential (OrbMol-v2) plus a model of solvation (28 atoms): 745 s on 32 vCPUs (AMD EPYC).", "convergence of saddles, with the descents to their ends, by B3LYP-D4 in C-PCM water, in PySCF, 10 runs (28 atoms): 484 to 3,155 s each on 16 vCPUs (AMD EPYC, Intel Xeon).", "relaxation of the lowest candidates by B3LYP-D4 in C-PCM water, in PySCF, 4 runs (28 atoms): 434 to 677 s each on 16 vCPUs (AMD EPYC, Intel Xeon).", "vibrations by B3LYP-D4 in C-PCM water, in PySCF, 9 runs (28 atoms): 542 to 850 s each on 32 vCPUs (AMD EPYC, Intel Xeon).", "def2-TZVPD single points in PySCF, in four functionals in SMD water, and in ωB97M-V also in C-PCM and a vacuum, 16 runs (2 to 28 atoms): 16 to 1,309 s each on 4 vCPUs (AMD EPYC, Intel Xeon).", "search by a learned potential (OrbMol-v2) plus a model of solvation, 5 runs (14 to 28 atoms): 21 to 905 s each on 16 vCPUs (AMD EPYC, Intel Xeon).", "relaxed scan of a bond by B3LYP-D4 in C-PCM water, in PySCF (28 atoms): 256 s on 16 vCPUs (Intel Xeon).", "relaxation of the lowest candidates by B3LYP-D4 in C-PCM water, in PySCF (14 atoms): 30 s on 8 vCPUs (Intel Xeon).", "vibrations by B3LYP-D4 in C-PCM water, in PySCF, 2 runs (14 to 15 atoms): 125 to 174 s each on 16 vCPUs (AMD EPYC, Intel Xeon).", "relaxation of the lowest candidates by B3LYP-D4 in C-PCM water, in PySCF, 5 runs (2 to 15 atoms): 16 to 144 s each on 4 vCPUs (AMD EPYC).", "vibrations by B3LYP-D4 in C-PCM water, in PySCF, 4 runs (2 to 14 atoms): 7 to 233 s each on 4 vCPUs (AMD EPYC).", "search by a learned potential (OrbMol-v2) plus a model of solvation, 2 runs (2 to 3 atoms): 10 to 18 s each on 4 vCPUs (AMD EPYC)."]}